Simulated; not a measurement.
{"formula": "SnSbAs", "space_group": "P3m1", "property": "Bader charges", "method": {"name": "r²SCAN+rVV10, with Bader's analysis of the density", "program": "our DFT code", "known_error": "In our tests on over 100 crystals, our DFT code's and VASP's mean charges of an element differed by 0.01 e in the median, and by about 0.3 e at most, in perchlorates, where our DFT code's match a calculation with all the electrons."}, "notes": ["A Bader charge is not an oxidation state: in a salt it's usually smaller, and in an alloy it also counts how the atoms share the space.", "Our own script averages the atoms' charges, and gives any maximum of the density on a bond between two like atoms of a non-metal or metalloid to those atoms.", "Electrons between the atoms, as in an electride, count as an atom's unless the density has a maximum there.", "The values leave out spin–orbit coupling."], "values": {"mean_charges_e": {"Sn": 0.42, "Sb": 0.06, "As": -0.48}, "mean_basin_volumes_Å3": {"Sn": 23.9, "Sb": 27.7, "As": 24.4}}, "structure": {"cell": {"a": 4.122, "c": 5.166}, "sites": [["Sn", "1a", 0, 0, 0], ["Sb", "1b", "1/3", "2/3", 0.3614], ["As", "1c", "2/3", "1/3", 0.6919]], "relaxed_in": "r²SCAN+rVV10", "starting_structure": "a calculated one from the Alexandria database"}, "ground_state": {"method": "r²SCAN+rVV10", "program": "our DFT code", "energy_above_hull_meV_per_atom": 120, "magnetic_order": "none"}, "run_times": {"this_property": ["Our DFT code, r²SCAN+rVV10 single point with Bader charges (3 atoms, 3,328 k-points): 41 s on 4 vCPUs (Intel Xeon)."]}}